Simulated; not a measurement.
{"formula": "K2CoO2", "space_group": "P2_1/c", "property": "magnetic ground state among collinear orders", "method": {"name": "r²SCAN+U (U = 2.3 eV on Co)", "program": "dft", "known_error": "On oxides and halides with a U in our tests, it told rightly whether a magnet has a net moment or is an antiferromagnet in 158 of 184, missed measured ordered moments by 0.3 μB on average, and gave an order to 10 of 11 that really have none. Its competing phases and elements may have used one too. Put on one zero, their energies agreed within 0.13 meV per atom in nine of ten, but about one magnetic run in fifty ended in another state."}, "notes": ["The moments are spins alone, and a site's is that within a sphere whose radius is about 0.4 of its atom's shortest bond.", "A label such as O1 counts that element's sites, in the structure's order.", "In our tests on oxides, the gap in r²SCAN with a U missed measured ones by 0.5 eV on average, and was about as often too wide as too narrow."], "caution": "Some of these results are doubtful; see the notes after them.", "structure": {"cell": {"a": 6.532, "b": 9.474, "c": 6.896, "beta": 116.74}, "sites": [["K", "4e", 0.2172, 0.0851, 0.3968], ["K", "4e", 0.2508, 0.7375, 0.6392], ["Co", "4e", 0.3025, 0.0677, 0.9045], ["O", "4e", 0.0447, 0.1518, 0.7253], ["O", "4e", 0.4885, 0.0175, 0.1962]], "relaxed_in": "r²SCAN+U (U = 2.3 eV on Co)", "starting_structure": "a calculated one from the Materials Project"}, "values": {"magnetic_order": "antiferromagnetic", "kind_of_order_is_decided_in_this_method": true, "net_moment_μB_per_formula_unit": 0.0, "site_moments_μB": {"Co": [2.29, -2.29], "O1": [0.19, -0.19]}, "list_of_orders": [{"order": "the ground state's order (spins opposed in all of the Co–Co pairs at 2.74 Å, all at 4.80 Å and all at 4.85 Å)", "energy_meV_per_magnetic_atom": -41}, {"order": "spins opposed in all of the Co–Co pairs at 2.74 Å, all at 4.80 Å and half at 4.85 Å", "energy_meV_per_magnetic_atom": -40}, {"order": "spins opposed in all of the Co–Co pairs at 2.74 Å, none at 4.80 Å and all at 4.85 Å", "energy_meV_per_magnetic_atom": -40}, {"order": "spins opposed in all of the Co–Co pairs at 2.74 Å, all at 4.80 Å and none at 4.85 Å", "energy_meV_per_magnetic_atom": -40}, {"order": "parallel spins", "energy_meV_per_magnetic_atom": 0}]}, "ground_state": {"method": "r²SCAN+U", "program": "dft", "energy_above_hull_meV_per_atom": 7}, "notes_on_the_results": {"notes": ["By their coarse meshes of k-points, the list's energies can be several meV off.", "The lowest calculated mixture of competing phases rests on the fitted energy of Co, with which that metal's compounds are usually off by 0.1 eV for each of its atoms, and seldom by over 0.3. Alloys and other metal-rich compounds of Co are left out in r²SCAN+U, and one of them might lower the mixture.", "Spins are opposed in all of the Co–Co pairs at 2.64 Å. The spins form alternating (110) layers, 1.8 to 3.2 Å apart.", "This is the lowest state found from 14 collinear starts. The list's distances and energies, per Co, are from rougher runs with fewer k-points, on the structure relaxed from parallel spins. With the two compared states relaxed and with the full k-points, this state lies 53 meV per Co below parallel spins. The list leaves out further states, from −40 up.", "The electrons with a U may settle in several states, and this is the lowest that a search found in this cell."]}}